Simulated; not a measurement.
{"formula": "LaYCu2O4", "space_group": "P-3m1", "property": "spin–orbit splittings at the band edges", "method": {"name": "r²SCAN with spin–orbit coupling", "program": "dft", "known_error": "In our tests on 11 semiconductors with no atom heavier than tellurium, r²SCAN's split-off energies were typically 5% under the measured ones (in Carrier and Wei, arXiv:cond-mat/0403409), while its gaps are usually too narrow, and its spin splittings have had only one test against measurement (Sakano et al., arXiv:1205.3005)."}, "notes": ["The bands, and so the gap, were made self-consistent with spin–orbit coupling, with no atom moved.", "The crystal has an inversion, which with time reversal keeps every level twofold, so no band's spins are split.", "The remaining notes are on the crystal's structure and ground state.", "r²SCAN binds monovalent Cu in oxides too weakly against divalent Cu and the metal, by about 0.1 eV for each Cu atom in our test against measurement. So it makes Cu₂O unstable against CuO and Cu, though the real one is stable.", "r²SCAN puts Cu's and Ag's filled d levels too high, so such a compound's gap is typically 0.8 to 1.5 eV too narrow, and can close."], "values": {"r²SCAN_gap_without_the_coupling_eV": 2.87, "r²SCAN_gap_with_the_coupling_eV": 2.83, "valence_top_at": "K", "conduction_bottom_at": "M", "valence_spin_splitting_meV": 0, "valence_spin_splitting_coefficient_α_eV_Å": 0, "conduction_spin_splitting_meV": 0, "conduction_spin_splitting_coefficient_α_eV_Å": 0}, "structure": {"cell": {"a": 3.696, "c": 11.311}, "sites": [["La", "1a", 0, 0, 0], ["Y", "1b", 0, 0, 0.5], ["Cu", "2d", "1/3", "2/3", 0.2571], ["O", "2d", "1/3", "2/3", 0.0979], ["O", "2d", "1/3", "2/3", 0.4162]], "relaxed_in": "r²SCAN", "starting_structure": "a calculated one from the Open Quantum Materials Database"}, "ground_state": {"method": "r²SCAN", "program": "dft", "energy_above_hull_meV_per_atom": 55, "magnetic_order": "none"}, "notes_on_the_results": {"notes": ["Without the coupling, neither edge is a threefold level that lies clear of the other bands, so no split-off energy is given."]}, "run_times": {"this_property": ["r²SCAN+SOC single point with band energies (8 atoms, 72 k-points, with a search for the band edges over many further k-points): 9 s on 16 vCPUs (AMD EPYC)."]}}